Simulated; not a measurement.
{"material": "Pt₂Ga₃ on GaN(10-10)", "family": "contacts to nitride semiconductors", "design": {"semiconductor": "GaN", "face": "(10-10)", "contact": "Pt2Ga3"}, "name": "Pt₂Ga₃ on GaN(10-10)", "semiconductor": "GaN", "semiconductor_face": "(10-10)", "contact": "Pt2Ga3", "contact_structure": "relaxed from COD 7221119", "contact_space_group": "P-3m1", "spin": "none, so any magnetic order is left out", "terminating_element": null, "segregated_element": null, "method": "Periodic cells of alternating semiconductor and contact, each with two interfaces and its own orientation of the contact, which takes the strain. The learned potential PET-MAD chose each cell's endings and arrangement. Our DFT code then relaxed all but the semiconductor's middle in r²SCAN (PAW, 480 eV). A barrier joins r²SCAN's Fermi level to the bulk's HSE06 band edges through the electrostatic potential in that middle, with spin–orbit coupling in the valence edge. It and the interface energy are means of the cell's two interfaces. The interface energy is against the bulk semiconductor and the strained contact, whose strain energy is the learned potential's, at the chemical potentials given, which are in the middle of any range that is left free, and against the pure element for any added atoms. That with no reservoir has each cell at the potentials that favour it least, of those that the two crystals allow. A relaxation has settled once its forces are under 0.12 eV/Å and the next step promises under 0.03 eV, or once they are under 0.35 eV/Å and two steps have gained under 0.03 eV.", "check_against_measurements": {"summary": "This method failed its comparison with measurements on such contacts. Against published electron barriers of 13 contacts on GaN and AlN, it was 1.16 eV off (root mean square), though studies of n-type and p-type layers differ by more than that among themselves. Within one study, the difference between two contacts was 1.00 eV off, which is worse than the 0.42 eV of predicting none. AlGaN₂, BN, most compounds and interface energies are unchecked. That comparison came before the search was made to favour stoichiometric faces, and a rerun of most of its cases was still worse than predicting none. The calculated gaps of GaN and AlN are 3.15 and 5.61 eV, against a measured 3.43 (Liu et al., MRS Proceedings) and 6.02 (Physical Review B 82, 075208, 2010). So these values are this method's, and aren't known to be a real contact's.", "properties": {}}, "notes": ["with one cell, the barrier is that of the arrangement found, and another search could give a different one", "every interface is clean and at 0 K; the search lets the outer 3 to 4 Å of each crystal mix, which for a reactive metal can take up most or all of the contact, as that may be only 11 Å thick", "the search is short and can miss the lowest arrangement, and the barriers have no image lowering or band bending", "the k-mesh is shifted to leave out the zone's centre, so states at a band's very edge aren't sampled; a negative barrier means that the Fermi level lies in the band, and its size is rough", "VASP supplied the band edges' small steps from the k-mesh to the true extrema, and the spin–orbit shift", "in choosing the cells, any more or less N than a stoichiometric face has was priced at whichever end of the semiconductor's range of chemical potentials favours it least"], "electron_barrier_eV": 1.17, "hole_barrier_eV": 1.99, "hse06_band_gap_eV": 3.15, "interface_energy_J_per_m2": 1.18, "interface_energy_with_no_reservoir_J_per_m2": 1.4, "values_are": "means over the cells", "cells_without_a_result": 0, "barrier_standard_error_eV": 0.27, "barrier_standard_error_is": "from the 0.27 eV by which such a contact's cells usually scatter", "chemical_potentials_against_the_elements_eV": {"Ga": -0.54, "N": -0.77, "Pt": -0.8}, "cells": [{"contact_face": "(10-10)", "contact_strains_percent": [0.1, -0.9], "area_angstrom2": 66.2, "formula": "Ga97N63Pt25", "electron_barrier_eV": 1.17, "hole_barrier_eV": 1.99, "interface_energy_J_per_m2": 1.18, "rough_electron_barriers_at_the_semiconductors_upper_and_lower_faces_from_the_field_in_its_middle_eV": [1.24, 1.09], "k_mesh": [6, 2, 1], "largest_force_eV_per_angstrom": 0.078, "relaxation_settled": true, "thickest_mixed_layer_angstrom": 0.0, "contact_atoms": 58, "contact_atoms_over_3.6_angstrom_from_the_semiconductors": 41, "structure_from_the_learned_potential": {"lattice_angstrom": [[0.0, 5.194, 0.0], [-12.754, 0.0, 0.0], [-2.15, 0.6, 36.872]], "species": ["Ga", "Ga", "Ga", "Pt", "Pt", "Pt", "Ga", "Ga", "Ga", "Pt", "Pt", "Pt", "Ga", "Ga", "Ga", "Ga", "N", "Ga", "Ga", "Ga", "N", "N", "N", "Ga", "Ga", "N", "N", "N", "N", "Ga", "Ga", "N", "N", "Ga", "Ga", "Ga", "Ga", "N", "N", "N", "Ga", "N", "N", "N", "Ga", "Ga", "Ga", "Ga", "N", "Ga", "N", "Ga", "N", "Ga", "N", "Ga", "N", "Ga", "N", "Ga", "N", "Ga", "N", "Ga", "N", "Ga", "N", "Ga", "N", "Ga", "N", "Ga", "N", "Ga", "N", "Ga", "N", "Ga", "N", "Ga", "N", "Ga", "N", "Ga", "N", "Ga", "N", "Ga", "N", "Ga", "N", "Ga", "N", "Ga", "N", "Ga", "N", "Ga", "N", "Ga", "N", "Ga", "N", "Ga", "N", "Ga", "N", "Ga", "N", "Ga", "N", "Ga", "N", "Ga", "Ga", "Ga", "N", "N", "N", "N", "Ga", "N", "Ga", "N", "N", "Ga", "Ga", "N", "Ga", "N", "Ga", "Ga", "Ga", "N", "N", "N", "N", "Ga", "Ga", "N", "Ga", "Ga", "Pt", "Ga", "Ga", "Ga", "Pt", "Pt", "Pt", "Ga", "Ga", "Ga", "Pt", "Pt", "Pt", "Ga", "Ga", "Ga", "Ga", "Ga", "Ga", "Pt", "Pt", "Pt", "Pt", "Pt", "Pt", "Ga", "Ga", "Ga", "Ga", "Ga", "Ga", "Ga", "Ga", "Ga", "Pt", "Pt", "Pt", "Pt", "Pt", "Pt", "Ga", "Ga", "Ga"], "cartesian_positions_angstrom": [[-4.789, 1.513, -14.861], [-0.514, 1.418, -14.71], [-9.074, 1.42, -14.7], [-2.693, 2.175, -13.541], [-6.892, 2.174, -13.535], [-11.174, 2.056, -13.449], [-6.951, 4.677, -13.352], [-2.628, 4.678, -13.351], [-11.162, 4.479, -13.061], [-4.788, 0.425, -12.586], [-0.507, 0.424, -12.361], [-9.072, 0.427, -12.352], [-4.79, 3.013, -12.095], [-0.873, 2.996, -11.929], [-8.698, 2.996, -11.919], [-4.784, 5.172, -10.146], [-4.784, 3.204, -10.135], [-1.535, 5.191, -10.09], [-8.033, 5.193, -10.087], [-11.159, 5.15, -10.03], [-1.526, 3.241, -10.078], [-8.041, 3.244, -10.073], [-11.159, 3.278, -10.025], [-3.158, 2.576, -9.268], [-6.408, 2.577, -9.265], [-3.171, 0.623, -9.253], [-6.397, 0.625, -9.251], [-12.735, 0.678, -9.144], [-9.586, 0.679, -9.139], [-12.693, 2.622, -9.136], [-9.626, 2.622, -9.132], [-3.186, 3.219, -7.409], [-6.38, 3.219, -7.407], [-3.184, 5.178, -7.38], [-6.383, 5.178, -7.379], [-12.748, 5.191, -7.309], [-9.572, 5.191, -7.306], [-0.004, 3.243, -7.295], [-9.563, 3.244, -7.293], [-4.783, 0.629, -6.473], [-4.782, 2.592, -6.472], [-1.61, 0.637, -6.441], [-7.956, 0.638, -6.44], [-11.161, 0.648, -6.407], [-1.61, 2.595, -6.436], [-7.955, 2.596, -6.434], [-11.16, 2.602, -6.399], [-4.782, 0.001, -4.612], [-4.783, 3.232, -4.625], [-1.598, -0.001, -4.595], [-1.6, 3.237, -4.599], [-11.159, -0.0, -4.577], [-11.16, 3.243, -4.574], [-7.967, -0.001, -4.595], [-7.966, 3.237, -4.598], [-6.377, 2.599, -3.682], [-6.377, 0.642, -3.682], [-3.188, 2.599, -3.682], [-3.188, 0.642, -3.682], [0.0, 2.599, -3.682], [0.0, 0.642, -3.682], [-9.565, 2.599, -3.682], [-9.565, 0.642, -3.682], [-3.188, 0.002, -1.841], [-3.188, 3.239, -1.841], [0.0, 0.002, -1.841], [0.0, 3.239, -1.841], [-9.565, 0.002, -1.841], [-9.565, 3.239, -1.841], [-6.377, 0.002, -1.841], [-6.377, 3.239, -1.841], [-4.783, 2.599, -0.92], [-4.783, 0.642, -0.92], [-1.594, 2.599, -0.92], [-1.594, 0.642, -0.92], [-11.16, 2.599, -0.92], [-11.16, 0.642, -0.92], [-7.971, 2.599, -0.92], [-7.971, 0.642, -0.92], [-1.594, 0.002, 0.92], [-1.594, 3.239, 0.92], [-11.16, 0.002, 0.92], [-11.16, 3.239, 0.92], [-7.971, 0.002, 0.92], [-7.971, 3.239, 0.92], [-4.783, 0.002, 0.92], [-4.783, 3.239, 0.92], [-3.188, 2.599, 1.841], [-3.188, 0.642, 1.841], [0.0, 2.599, 1.841], [0.0, 0.642, 1.841], [-9.565, 2.599, 1.841], [-9.565, 0.642, 1.841], [-6.377, 2.599, 1.841], [-6.377, 0.642, 1.841], [0.0, 0.002, 3.682], [0.0, 3.239, 3.682], [-9.565, 0.002, 3.682], [-9.565, 3.239, 3.682], [-6.377, 0.002, 3.682], [-6.377, 3.239, 3.682], [-3.188, 0.002, 3.682], [-3.188, 3.239, 3.682], [-1.591, 2.6, 4.595], [-1.594, 0.642, 4.606], [-11.159, 2.601, 4.607], [-11.16, 0.641, 4.612], [-7.973, 2.6, 4.598], [-7.972, 0.642, 4.609], [-4.783, 2.597, 4.573], [-4.784, 0.646, 4.581], [-4.784, 5.195, 6.401], [-4.784, 3.248, 6.4], [-1.585, 5.199, 6.442], [-7.979, 5.199, 6.447], [-11.159, 5.202, 6.452], [-1.586, 3.242, 6.44], [-7.976, 3.241, 6.446], [-11.159, 3.242, 6.463], [-3.208, 0.653, 7.325], [-3.204, 2.602, 7.307], [-6.358, 0.65, 7.333], [-6.358, 2.6, 7.317], [-12.752, 0.642, 7.386], [-9.568, 0.641, 7.391], [-0.003, 2.6, 7.369], [-9.562, 2.599, 7.372], [-3.205, 3.264, 9.116], [-3.237, 5.22, 9.149], [-6.355, 3.261, 9.131], [-6.325, 5.219, 9.16], [-0.001, 5.199, 9.234], [-9.565, 5.199, 9.24], [-0.012, 3.248, 9.24], [-9.555, 3.247, 9.242], [-1.62, 0.668, 10.038], [-7.946, 0.668, 10.045], [-1.644, 2.618, 10.079], [-7.924, 2.618, 10.084], [-11.162, 0.648, 10.15], [-11.16, 2.613, 10.154], [-4.772, 2.882, 10.244], [-4.778, 0.525, 11.098], [-2.249, 0.264, 11.855], [-7.33, 0.268, 11.87], [-11.178, 0.236, 12.082], [-2.807, 2.916, 12.324], [-6.826, 2.918, 12.351], [-11.191, 2.924, 12.605], [-8.982, 3.804, 13.334], [-0.649, 3.801, 13.346], [-4.808, 4.072, 13.441], [-0.523, 1.118, 13.54], [-9.092, 1.117, 13.541], [-4.814, 1.349, 13.669], [-2.638, 1.934, 14.713], [-6.984, 1.935, 14.73], [-11.189, 1.814, 14.859], [-9.052, 0.114, 15.936], [-0.578, 0.108, 15.941], [-4.812, 0.196, 15.984], [-9.064, 2.843, 15.988], [-0.576, 2.836, 15.996], [-4.803, 2.916, 16.009], [-11.195, 1.11, 17.275], [-2.669, 1.15, 17.219], [-6.956, 1.163, 17.219], [-11.19, 3.824, 17.212], [-2.704, 3.856, 17.229], [-6.927, 3.874, 17.181], [-0.562, 2.051, 18.46], [-4.799, 1.99, 18.435], [-9.081, 1.992, 18.457], [-11.218, 0.08, 19.714], [-2.664, 0.107, 19.685], [-6.944, 0.136, 19.693], [-11.195, 2.803, 19.711], [-2.684, 2.826, 19.701], [-6.942, 2.855, 19.61], [-0.57, 1.078, 20.834], [-4.795, 1.114, 20.878], [-9.082, 1.1, 20.905], [-0.568, 3.807, 21.108], [-4.798, 3.838, 20.956], [-9.084, 3.826, 20.96]]}, "structure_relaxed_in_r2scan": {"lattice_angstrom": [[0.0, 5.194, 0.0], [-12.754, 0.0, 0.0], [-2.146, 0.605, 36.809]], "species": ["Ga", "Ga", "Ga", "Pt", "Pt", "Pt", "Ga", "Ga", "Ga", "Pt", "Pt", "Pt", "Ga", "Ga", "Ga", "Ga", "N", "Ga", "Ga", "Ga", "N", "N", "N", "Ga", "Ga", "N", "N", "N", "N", "Ga", "Ga", "N", "N", "Ga", "Ga", "Ga", "Ga", "N", "N", "N", "Ga", "N", "N", "N", "Ga", "Ga", "Ga", "Ga", "N", "Ga", "N", "Ga", "N", "Ga", "N", "Ga", "N", "Ga", "N", "Ga", "N", "Ga", "N", "Ga", "N", "Ga", "N", "Ga", "N", "Ga", "N", "Ga", "N", "Ga", "N", "Ga", "N", "Ga", "N", "Ga", "N", "Ga", "N", "Ga", "N", "Ga", "N", "Ga", "N", "Ga", "N", "Ga", "N", "Ga", "N", "Ga", "N", "Ga", "N", "Ga", "N", "Ga", "N", "Ga", "N", "Ga", "N", "Ga", "N", "Ga", "N", "Ga", "N", "Ga", "Ga", "Ga", "N", "N", "N", "N", "Ga", "N", "Ga", "N", "N", "Ga", "Ga", "N", "Ga", "N", "Ga", "Ga", "Ga", "N", "N", "N", "N", "Ga", "Ga", "N", "Ga", "Ga", "Pt", "Ga", "Ga", "Ga", "Pt", "Pt", "Pt", "Ga", "Ga", "Ga", "Pt", "Pt", "Pt", "Ga", "Ga", "Ga", "Ga", "Ga", "Ga", "Pt", "Pt", "Pt", "Pt", "Pt", "Pt", "Ga", "Ga", "Ga", "Ga", "Ga", "Ga", "Ga", "Ga", "Ga", "Pt", "Pt", "Pt", "Pt", "Pt", "Pt", "Ga", "Ga", "Ga"], "cartesian_positions_angstrom": [[-4.786, 1.532, -14.884], [-0.511, 1.353, -14.736], [-9.066, 1.354, -14.727], [-2.696, 2.162, -13.56], [-6.876, 2.16, -13.552], [-11.163, 1.919, -13.423], [-6.97, 4.679, -13.401], [-2.605, 4.68, -13.401], [-11.164, 3.929, -12.056], [-4.787, 0.377, -12.604], [-0.432, 0.331, -12.341], [-9.141, 0.327, -12.335], [-4.788, 3.012, -12.128], [-0.993, 2.954, -11.966], [-8.579, 2.958, -11.961], [-4.782, 5.151, -10.17], [-4.783, 3.188, -10.148], [-1.535, 5.198, -10.118], [-8.031, 5.197, -10.113], [-11.16, 5.308, -9.926], [-1.548, 3.245, -10.085], [-8.019, 3.244, -10.082], [-11.161, 3.385, -10.002], [-3.173, 2.57, -9.272], [-6.394, 2.569, -9.271], [-3.172, 0.619, -9.264], [-6.393, 0.619, -9.263], [-12.764, 0.733, -9.1], [-9.556, 0.733, -9.101], [-12.731, 2.675, -9.136], [-9.592, 2.675, -9.134], [-3.187, 3.225, -7.407], [-6.379, 3.225, -7.407], [-3.187, 5.18, -7.396], [-6.379, 5.18, -7.395], [-12.759, 5.221, -7.284], [-9.561, 5.221, -7.284], [-0.002, 3.276, -7.293], [-9.565, 3.276, -7.293], [-4.783, 0.633, -6.479], [-4.783, 2.595, -6.477], [-1.624, 0.652, -6.432], [-7.942, 0.652, -6.432], [-11.16, 0.673, -6.394], [-1.614, 2.608, -6.438], [-7.952, 2.608, -6.438], [-11.16, 2.624, -6.4], [-4.783, 0.002, -4.619], [-4.783, 3.236, -4.622], [-1.601, 0.002, -4.594], [-1.599, 3.242, -4.596], [-11.16, 0.005, -4.574], [-11.16, 3.25, -4.57], [-7.964, 0.002, -4.594], [-7.966, 3.242, -4.596], [-6.377, 2.599, -3.682], [-6.377, 0.642, -3.682], [-3.188, 2.599, -3.682], [-3.188, 0.642, -3.682], [0.0, 2.599, -3.682], [0.0, 0.642, -3.682], [-9.565, 2.599, -3.682], [-9.565, 0.642, -3.682], [-3.188, 0.002, -1.841], [-3.188, 3.239, -1.841], [0.0, 0.002, -1.841], [0.0, 3.239, -1.841], [-9.565, 0.002, -1.841], [-9.565, 3.239, -1.841], [-6.377, 0.002, -1.841], [-6.377, 3.239, -1.841], [-4.783, 2.599, -0.92], [-4.783, 0.642, -0.92], [-1.594, 2.599, -0.92], [-1.594, 0.642, -0.92], [-11.16, 2.599, -0.92], [-11.16, 0.642, -0.92], [-7.971, 2.599, -0.92], [-7.971, 0.642, -0.92], [-1.594, 0.002, 0.92], [-1.594, 3.239, 0.92], [-11.16, 0.002, 0.92], [-11.16, 3.239, 0.92], [-7.971, 0.002, 0.92], [-7.971, 3.239, 0.92], [-4.783, 0.002, 0.92], [-4.783, 3.239, 0.92], [-3.188, 2.599, 1.841], [-3.188, 0.642, 1.841], [0.0, 2.599, 1.841], [0.0, 0.642, 1.841], [-9.565, 2.599, 1.841], [-9.565, 0.642, 1.841], [-6.377, 2.599, 1.841], [-6.377, 0.642, 1.841], [0.0, 0.002, 3.682], [0.0, 3.239, 3.682], [-9.565, 0.002, 3.682], [-9.565, 3.239, 3.682], [-6.377, 0.002, 3.682], [-6.377, 3.239, 3.682], [-3.188, 0.002, 3.682], [-3.188, 3.239, 3.682], [-1.592, 2.595, 4.598], [-1.593, 0.639, 4.605], [-11.16, 2.599, 4.61], [-11.16, 0.64, 4.611], [-7.974, 2.595, 4.599], [-7.973, 0.639, 4.606], [-4.783, 2.591, 4.574], [-4.783, 0.643, 4.575], [-4.786, 5.18, 6.398], [-4.786, 3.233, 6.394], [-1.59, 5.188, 6.449], [-7.981, 5.188, 6.45], [-11.163, 5.196, 6.458], [-1.588, 3.232, 6.438], [-7.982, 3.232, 6.439], [-11.163, 3.236, 6.462], [-3.212, 0.634, 7.321], [-3.207, 2.581, 7.312], [-6.359, 0.635, 7.322], [-6.364, 2.581, 7.314], [-12.756, 0.638, 7.382], [-9.571, 0.638, 7.384], [-0.007, 2.593, 7.377], [-9.565, 2.593, 7.377], [-3.212, 3.239, 9.114], [-3.26, 5.196, 9.158], [-6.362, 3.239, 9.117], [-6.314, 5.197, 9.16], [-0.011, 5.198, 9.242], [-9.568, 5.199, 9.244], [-0.015, 3.247, 9.236], [-9.563, 3.248, 9.237], [-1.638, 0.66, 10.036], [-7.939, 0.659, 10.035], [-1.649, 2.607, 10.079], [-7.928, 2.608, 10.077], [-11.168, 0.658, 10.152], [-11.166, 2.616, 10.155], [-4.786, 2.817, 10.248], [-4.787, 0.449, 11.099], [-2.235, 0.242, 11.868], [-7.353, 0.25, 11.871], [-11.175, 0.241, 12.088], [-2.75, 2.937, 12.336], [-6.851, 2.943, 12.339], [-11.182, 2.966, 12.604], [-8.975, 3.83, 13.37], [-0.635, 3.822, 13.392], [-4.799, 4.05, 13.389], [-0.524, 1.132, 13.529], [-9.087, 1.136, 13.519], [-4.798, 1.333, 13.644], [-2.639, 1.927, 14.729], [-6.966, 1.926, 14.717], [-11.188, 1.777, 14.84], [-9.047, 0.138, 15.949], [-0.577, 0.128, 15.962], [-4.803, 0.197, 15.969], [-9.079, 2.871, 15.908], [-0.543, 2.86, 15.951], [-4.801, 2.935, 15.956], [-11.196, 1.112, 17.238], [-2.664, 1.153, 17.179], [-6.947, 1.165, 17.161], [-11.177, 3.824, 17.196], [-2.701, 3.855, 17.195], [-6.929, 3.869, 17.142], [-0.56, 2.074, 18.438], [-4.793, 1.978, 18.398], [-9.081, 1.978, 18.411], [-11.237, 0.105, 19.662], [-2.639, 0.13, 19.635], [-6.934, 0.144, 19.622], [-11.176, 2.825, 19.658], [-2.695, 2.846, 19.642], [-6.945, 2.859, 19.542], [-0.565, 1.109, 20.815], [-4.81, 1.093, 20.878], [-9.053, 1.081, 20.896], [-0.564, 3.851, 21.165], [-4.784, 3.827, 20.841], [-9.09, 3.819, 20.849]]}}], "notes_on_the_results": {"notes": ["the search could add or remove atoms at the chemical potentials given, as if from a reservoir, and the interface energy includes what that gained; had the two crystals been their only source, with pure elements left over, the same cells would give 1.40 J/m², or less if those elements reacted in turn"]}, "run_times": ["structure search with the learned potential PET-MAD (185 atoms): 745 s on 16 vCPUs (Intel Xeon).", "r²SCAN relaxation in our DFT code (185 atoms): 457 s on 16 vCPUs (AMD EPYC).", "r²SCAN single point in our DFT code (185 atoms): 960 s on 16 vCPUs (AMD EPYC)."]}